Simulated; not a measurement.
{"formula": "HfC", "space_group": "Fm-3m", "property": "the elastic constants, and the bulk, shear and Young's moduli", "method": {"name": "small strains, starting from the crystal as relaxed in revPBE+D3", "program": "our DFT code", "run_in": "revPBE+D3", "as_run": ["Our DFT code strained the relaxed crystal, in revPBE+D3."], "in_general": "The cell is strained slightly along each independent direction, its atoms are relaxed, and the elastic constants are read from the stresses, in the ground state's own method and magnetic order. The moduli are Hill's means for a dense polycrystal at 0 K. They say how a perfect crystal gives at first, and nothing of when it yields or breaks. Our DFT code, VASP or ABINIT gives the forces and stresses, and our own scripts fit the constants to them. Outside our DFT code they also relax the atoms, and they correct VASP's stress for its cutoff."}, "notes": ["Our DFT code strained the relaxed crystal, in revPBE+D3."], "values": {"bulk_modulus_in_GPa": 245, "shear_modulus_in_GPa": 194, "Young's_modulus_in_GPa": 460}, "structure": {"cell": {"a": 4.611}, "sites": [["Hf", "4a", 0, 0, 0], ["C", "4b", 0.5, 0.5, 0.5]], "relaxed_in": "revPBE+D3", "starting_structure": "a calculated one from the Materials Project"}, "notes_on_the_results": {"notes": ["Elastic constants in GPa (atoms relaxed under strains of about 2%): C₁₁ = 543, C₁₂ = 95.5, C₄₄ = 176.", "A polycrystal, by Hill's mean: bulk modulus 245 GPa, shear modulus 194 GPa, Young's modulus 460 GPa, Poisson's ratio 0.19."]}, "run_times": {"this_calculation": ["Our DFT code, revPBE+D3 relaxation in a fixed cell for the elastic constants, 2 runs (2 atoms, 25×25×25 k-mesh, 1 step): 4 to 6 s each on 16 vCPUs (AMD EPYC)."]}}